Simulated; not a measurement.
{"formula": "NaLiPb2Br6", "space_group": "R3", "property": "lattice thermal conductivity", "of": {"temperature_K": 300}, "method": {"name": "the phonons' Boltzmann equation with three-phonon, four-phonon and isotope scattering, and wave-like tunnelling between branches, on forces from r²SCAN+rVV10", "program": "The DFT code, phono3py 4.13 and FourPhonon 1.3, with our own scripts for the force constants", "known_error": "In our tests near 300 K, some in PBEsol, crystals that were too anharmonic for this method or had imaginary modes came out at 0.3 to 4 times the measured value."}, "notes": ["Na and Li are ordered here on sites with like surroundings, over which a real sample may mix them at random. The conductivity is the ordered model's. Scattering by disorder is left out, so the disordered alloy's may be several times lower, above all where it mixes unlike masses.", "An element's sites are numbered in the order in which the structure lists them.", "Wavevectors q are in the reciprocal axes of the conventional cell.", "The vibrations are calculated without spin–orbit coupling, which can shift them with such heavy atoms.", "The remaining notes are on the crystal's structure and ground state.", "Without spin–orbit coupling, the gap in r²SCAN+rVV10 of a halide of Tl or Pb is typically about 10% too narrow.", "With spin–orbit coupling a gap in r²SCAN+rVV10 is usually too narrow, so it needn't be nearer the real one than the gap without."], "caution": "Some of these results are doubtful; see the notes after them.", "values": {"conductivity_W_per_m_K": null}, "structure": {"cell": {"a": 7.374, "c": 19.492}, "sites": [["Na", "3a", 0, 0, 0], ["Li", "3a", 0, 0, 0.4992], ["Pb", "3a", 0, 0, 0.3018], ["Pb", "3a", 0, 0, 0.8038], ["Br", "9b", 0.0465, 0.3336, 0.5712], ["Br", "9b", 0.0549, 0.6986, 0.0748]], "relaxed_in": "r²SCAN+rVV10", "starting_structure": "a calculated one from the Alexandria database"}, "ground_state": {"method": "r²SCAN+rVV10", "program": "dft", "energy_above_hull_meV_per_atom": 31, "magnetic_order": "none"}, "notes_on_the_results": {"notes": ["The conductivity isn't settled, since in displacements as large as thermal motion's at 300 K the cubic forces are 32.4% of the harmonic ones, and we trust force constants of the lattice at rest only up to 30%. The fitted force constants give no imaginary phonon.", "Its phonons' widths are on average 11.3% of their frequencies, where we trust this perturbation theory only up to 8%. Without four-phonon scattering, whose calculated rates are unsure once they are so high, the mean width would be 6.6%. The solution itself came to 0.48 W/(m K), as a mean over directions. That and the figures below may be far off, and count as no values. In our tests, crystals that were too anharmonic mostly came out at 0.4 to 0.9 times their measured conductivities, but CuI at 4 times. The force constants were fitted to the forces in 142 randomly displaced supercells, with Born charges found by perturbation theory with r²SCAN.", "By direction, the solution came to 0.45 W/(m K) in the plane of a and b, and 0.55 along c.", "The heat capacity is 1.32 MJ/(m³ K). In displacements as large as classical thermal motion's, the cubic forces are 32% of the harmonic ones. The strongest bonds set that figure, which says little of a loosely held atom. Over all the modes, most of which carry little heat, the phonons' widths are on average 11.3% of their frequencies, and would be 6.6% without four-phonon scattering. Four-phonon collisions make 16% of the scattering of those that carry the heat.", "Half of the heat is carried by phonons below 19 cm⁻¹, and nine tenths below 77, in a spectrum that reaches 237 and whose widest gap runs from 142 to 170. Half is carried by free paths of over 11 nm, in modes that hold 0.71% of the heat capacity. Half is carried by phonons that are faster than 1.1 km/s, and half by those that live longer than 9.4 ps. These medians follow whichever modes still carry the heat, so more scattering can raise them.", "By frequency, in steps of 10 cm⁻¹ from zero, the shares of the heat are 16, 40, 21, 7, 3, 1, 2, 2, 2 and 2%, with 4% above 100. By branch, counted from the lowest at each wavevector, the first 6 carry 26, 25, 27, 3, 3 and 2%, and the other 24 together 14%.", "These are the 8 modes with the largest shares of the heat on this mesh of 1,089 wavevectors, each with its number of equivalent wavevectors, its frequency, speed and lifetime, and their joint share: branch 3 at q = (1/11, 0, 0), ×6, 12 cm⁻¹, 2.4 km/s, 27 ps, 6.5%; branch 1 at q = (1/11, 0, 0), ×6, 5 cm⁻¹, 1.2 km/s, 54 ps, 3.2%; branch 2 at q = (1/11, 0, 0), ×6, 7 cm⁻¹, 1.4 km/s, 42 ps, 3.1%; branch 3 at q = (0, 0, 1/3), ×2, 13 cm⁻¹, 2.1 km/s, 36 ps, 3.1%; branch 3 at q = (1/11, 0, 1/3), ×6, 18 cm⁻¹, 2.2 km/s, 15 ps, 2.9%; branch 3 at q = (0, 1/11, 1/3), ×6, 19 cm⁻¹, 2.3 km/s, 12 ps, 2.5%; branch 1 at q = (1/11, 0, 1/3), ×6, 8 cm⁻¹, 1.1 km/s, 46 ps, 2.2%; branch 1 at q = (0, 1/11, 1/3), ×6, 8 cm⁻¹, 1.1 km/s, 40 ps, 2.1%. The modes nearest Γ also stand for the longer waves that the mesh misses, so their shares, and those of the lowest frequencies, depend on the mesh. The four-phonon rates are sampled at random, so the lifetime and share of a mode that is scattered mostly that way can be far off.", "It would be 12% higher without four-phonon scattering, the same with one isotope of each element, and the same by relaxation times, which treat every collision as resisting the flow. Tunnelling between modes gives 38% of it, or 0.18 W/(m K), which is left out of the shares of the heat above. Our own correction for the longest sound waves, which phono3py's mesh samples poorly, gives 8% of the conductivity. In grains of 100 nm, whose walls scatter every phonon, it is 0.43 W/(m K), or 90% as much. That includes 0.18 W/(m K) of tunnelling, which was calculated again with the walls' scattering added to the modes' widths. Of the heat in those grains, tunnelling aside, half is carried below 21 cm⁻¹ and nine tenths below 84, and the lowest three branches carry 73%. With tunnelling, the conductivity within such a grain is 0.40 W/(m K) along a, 0.40 along b and 0.48 along c. Tunnelling isn't calculated again for the mean values without four-phonon scattering and with one isotope of each element, but is held at 0.18 W/(m K).", "By the fitted force constants, the lowest optical mode at Γ is 42 cm⁻¹, with 52% of its kinetic energy on Pb (28% on Pb1 and 24% on Pb2) and 45% on Br (28% on Br2 and 17% on Br1); and the lowest mode of the waves that double the cell, at q = (1/2, 0, 1/2), is 19 cm⁻¹, with 64% of its kinetic energy on Br (42% on Br2 and 22% on Br1) and 34% on Pb (18% on Pb2 and 17% on Pb1). Under 40 cm⁻¹ the fit can be off by tens of cm⁻¹, and can hide a weak instability. A mode can be low because its atoms are heavy, so these shares needn't show which atom is held most loosely.", "At 300 K its phonons are strongly damped. Heat then also shifts their frequencies, which is left out, and can change the value by a third or more.", "A separate calculation of its harmonic spectrum, by frozen waves, found no imaginary mode at its own wavevectors."]}, "run_times": {"this_property": ["Drawing of randomly displaced supercells: 2 s on 4 vCPUs (Intel Xeon).", "r²SCAN+rVV10 single point, 98 runs: from 13 s (30 atoms, 4 k-points) to 31 s (50 atoms, 2 k-points) on 4 vCPUs (Intel Xeon), summing to 33 min.", "r²SCAN+rVV10 single point, 48 runs: from 7 s (40 atoms, 4 k-points) to 47 s (50 atoms, 2×2×2 k-mesh) on 16 vCPUs (Intel Xeon), summing to 9.5 min.", "r²SCAN DFPT permittivity and Born charges with their ground state (10 atoms, 3×3×3 k-mesh, further k-points of its own for the field's response): 15 s on 16 vCPUs (Intel Xeon).", "phono3py and FourPhonon, phonon Boltzmann transport with three-phonon scattering and randomly sampled four-phonon processes, after a fit of force constants to given forces (10 atoms, 1,089 three-phonon q-points): 4.4 min on 16 vCPUs (AMD EPYC).", "Together these used 6.0 vCPU-hours."]}}